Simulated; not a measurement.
{"formula": "Rh6In3Sn2B2", "space_group": "P-62m", "property": "Mössbauer parameters", "of": {"nucleus": "119Sn"}, "method": {"name": "r²SCAN", "program": "dft", "known_error": "In our tests its isomer shifts missed 27 measured ones by 0.12 mm/s on average, and its splittings were typically a quarter off, and too large for tin(II)."}, "notes": ["The parameters are for atoms at rest. Velocities are for the γ ray of 23.87 keV. The splitting has the sign of eQVzz, for the excited level's tabulated quadrupole moment Q of −132 mb (Stone, IAEA, INDC(NDS)-0833, 2021).", "The isomer shift is against CaSnO₃ or SnO₂, from the density at the nucleus by a straight line that is fitted to the measured shifts of 27 sites. How well it ranks similar crystals hasn't been tested.", "Spin–orbit coupling is left out, which can move the gradients at and beside In and Sn. In our tests it moved some heavy elements' by next to nothing, and Bi's in Bi₂Se₃ by over half."], "values": {"sites": {"Sn": {"isomer_shift_mm_per_s": 1.88, "quadrupole_splitting_mm_per_s": -0.84, "Vzz_1e21_V_per_m2": 10.1, "asymmetry": 0, "Vzz_axis": "along c"}}}, "structure": {"cell": {"a": 6.567, "c": 5.618}, "sites": [["Rh", "6i", 0.2519, 0, 0.2577], ["In", "3f", 0.5941, 0, 0], ["Sn", "2d", "1/3", "2/3", 0.5], ["B", "1a", 0, 0, 0], ["B", "1b", 0, 0, 0.5]], "relaxed_in": "r²SCAN", "starting_structure": "a calculated one, made by putting other elements into a structure from the Materials Project or the Crystallography Open Database and relaxing it with the learned potential PET-OMat"}, "ground_state": {"method": "r²SCAN", "program": "dft", "energy_above_hull_meV_per_atom": 11, "magnetic_order": "none"}, "notes_on_the_results": {"notes": ["By Löwdin's projections, Sn's valence shell holds 1.40 s and 2.41 p electrons, of which the p orbital along the axis of Vzz holds 0.73 electrons, and the two across it 0.84 each on average. These counts move charge from anions to cations, so they compare only between sites with like neighbours, and to about 0.03 electron. In our tests an imbalance of under 0.2 electron followed the gradient poorly. In a few test crystals an s electron was worth about +3.6 mm/s of shift, and a p electron −0.4."]}, "run_times": {"this_property": ["r²SCAN single point with electric field gradients (13 atoms, 1,200 k-points): 17 s on 16 vCPUs (AMD EPYC).", "r²SCAN single point with electric field gradients (13 atoms, 576 k-points): 25 s on 4 vCPUs (AMD EPYC).", "r²SCAN single point (13 atoms, 576 k-points): 45 s on 4 vCPUs (AMD EPYC).", "Together these used 9.2 vCPU-minutes."]}}